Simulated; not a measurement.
{"step": "TiF* + H* → Ti* + HF*", "face": "TiN(100)", "about": "Part of a network of reactions for the thermal atomic layer deposition of TiN on itself. The slab was cut from the crystal at rev-vdW-DF2's lattice (a = 4.230 Å), and is 6.4 Å thick, with its lowest 50% of atoms held and N and Ti outermost. In rev-vdW-DF2 it had the lowest surface energy of 6 endings with the film's own formula, of 6 low-index faces that aren't polar, each in its smallest cell. In rev-vdW-DF2's tests of this slab with Cl, CO and an adatom, a finer k-mesh than the energies' moved an energy of adsorption by up to 0.03 eV (1.4%), a wider cell (where the site was the same) by 0.010 eV (0.5%), and more held layers by 0.12 eV (6.2%), where the percentages are of those energies' mean size. Its low work function can bring the program's warning of density in the vacuum, but 7.5 Å more vacuum moved the energies of NH₃, NH₂ and Br by under 0.001 eV (0.1% of their binding). Vibrations are taken on a rigid slab, so by the reduced mass the stretch of a bond to one of its N, other than H's, can be a quarter or more too low.", "method": "Plane-wave PAW DFT in our DFT code. rev-vdW-DF2 made the structures and vibrations, from starts that learned potentials proposed, and r²SCAN+rVV10, optB88-vdW and RPBE are single points on those structures. optB88-vdW is close kin to rev-vdW-DF2, so their agreement shows little, and RPBE has no dispersion, so it binds large fragments too weakly. A star marks what is adsorbed. Each fragment is alone in its cell on a clean face, where a film that grows is crowded and rough. Energies are electronic, with no zero-point energy unless they say so. The slab is Ti48N48, with its lowest 48 atoms held, in a cell of 1.07 nm² by 22.5 Å, with a dipole correction. Its k-mesh is 2×2 shifted for structures and 3×3 for energies, which are extrapolated from a Gaussian smearing of 0.2 eV. Each energy had a search for lower electronic states. rev-vdW-DF2's also tested for a magnet, and the other methods have spin only where it found one. Wavenumbers are with the slab held still, so by the reduced mass the stretch of a bond to one of its atoms is too low, by up to about half where that atom is much the lighter. Reactants and products are each at their lowest found, and apart, from runs that aren't among those timed here. Atoms count as bonded within 1.22 times the sum of their covalent radii plus 0.1 Å, and hollows of different stacking aren't told apart.", "search": "The learned potential PET-MAD began 18 scans and 40 guesses with the bonds half made, and refined the lowest, which it also tried at 24 other places. Another learned potential climbed from 32 copies of the lowest tops. DFT tried 2 of the lowest paths, and a lower one may exist. Moves between sites and conformers are taken to be faster than the step. One calculator jumped between all these structures, which is the likely cause of any warning on its trajectory's energy.", "known_errors": ["Against 15 barriers of small molecules on Ru, Rh, Ir and NiAl, derived from measurements (three are those of functionals that match molecular beams, one of them RPBE), the mean absolute error was 0.41 eV (46% of the mean size) in rev-vdW-DF2, 0.50 (55%) in r²SCAN+rVV10, 0.35 (39%) in optB88-vdW and 0.16 (18%) in RPBE. On average rev-vdW-DF2 put the 7 from the gas 0.56 eV (77%) too low, the 5 splittings on the surface 0.29 eV (31%) too low and the 3 recombinations 0.28 eV (22%) too high. In rev-vdW-DF2, 29 differences between them of over 0.2 eV (0.87 on average) were 58% off, and 86% had the right sign. So rev-vdW-DF2 missed our pass mark (0.2 eV and 25%, with differences under 50% off and 85% right in sign). RPBE met it. Trends between faces are barely tested. No measured case had a halogen, a precursor or a large ligand, or was on Mo or a silicide.", "In all 26 whole reactions that were checked against tabulated enthalpies (of metal halides, carbonyls and RuO₄), all four methods put the way from the gaseous precursor to the film too far uphill, by a mean 1.6 to 1.9 eV a molecule (47% to 57% of the mean size). Their spread doesn't show this error, and how it's shared among the steps is unknown.", "A random 162 steps were searched again on PET-MAD alone, about three times as hard and from another seed. In rev-vdW-DF2 its top was over 0.1 eV lower (about 14% of a typical barrier) in 24, and that much higher in 11. Only 10 of the lower ones were converged saddles that lead to the products, and those were at most 0.5 eV lower.", "As a test of the program alone, VASP made r²SCAN+rVV10 single points on the same structures for 1099 steps of smaller fragments without spin. Its barriers differed from our DFT code's by a mean 0.004 eV (0.6% of their mean size), and by at most 0.03."], "outcome": "The top is a saddle that was converged on DFT's forces, with a negative curvature along its mode. DFT relaxations from its two sides gave the structures before and after it. Those could stop at 0.05 eV/Å, so either may be a shelf and no true minimum.", "top_above_the_reactants_eV": {"rev-vdW-DF2": 2.04, "r²SCAN+rVV10": 2.16, "optB88-vdW": 2.14, "RPBE": 2.12, "range": "0.12 eV, 6% of their mean size (0.12 eV without RPBE)"}, "rates": {"about": "By transition-state theory, at kT/h over the highest in free energy of the top and the two sides, with no tunnelling, diffusion or count of equivalent paths. Where two fragments meet, a constant is per site, and is to be multiplied by both coverages. The adsorbate's atoms vibrate harmonically on a rigid slab, with imaginary modes and those under 50 cm⁻¹ raised to that, which understates the entropy of what is loosely bound.", "°C": [200, 300, 400], "forward": {"rev-vdW-DF2_zero_point_change_to_the_top_eV": 0.07, "rev-vdW-DF2_prefactor_over_the_top_at_300_°C_per_s": "1.4e+13", "log10_rate_constant_per_s": {"rev-vdW-DF2": [-9.4, -5.4, -2.7], "r²SCAN+rVV10": [-10.6, -6.4, -3.5], "optB88-vdW": [-10.4, -6.3, -3.4], "RPBE": [-10.1, -6.1, -3.2], "range": [1.2, 1.0, 0.8], "range_without_RPBE": [1.2, 1.0, 0.8]}}}, "in_rev-vdW-DF2": {"apart": {"TiF*": "Ti to 2 N and 2 Ti", "H*": "H to 1 Ti", "Ti*": "Ti to 2 N and 2 Ti"}, "along_the_path": {"before": {"eV_against_the_top_on_the_structures_mesh": -1.56, "parting_Ti1–F2_Å": 1.9, "forming_F2–H3_Å": 2.31, "bonded": "Ti to 1 N and 4 Ti; F to 1 Ti; H to 1 N"}, "top": {"eV_against_the_top_on_the_structures_mesh": 0.0, "parting_Ti1–F2_Å": 3.28, "forming_F2–H3_Å": 1.0, "bonded": "Ti to 1 N and 4 Ti"}, "after": {"eV_against_the_top_on_the_structures_mesh": -0.01, "parting_Ti1–F2_Å": 3.92, "forming_F2–H3_Å": 0.98, "bonded": "Ti to 1 N and 4 Ti"}}, "at_the_top": {"bonds_to_the_slab_Å": {"Ti1–N(s)": [1.84], "Ti1–Ti(s)": [2.83, 2.9, 2.9, 2.96]}, "own_bonds_Å": {"F2–H3": 1.0}, "bader_charge_e": 0.41, "bader_charges_e": {"Ti1": 0.56, "F2": -0.79, "H3": 0.64}, "work_function_eV": {"clean": 3.17, "with_it": 3.29}, "d_band_centre_of_the_bonded_atoms_when_clean_eV": 0.79, "moment_of_the_cell_μB": 1.54, "largest_move_of_a_slab_atom_Å": 0.11, "wavenumbers_cm-1": "33i 49 62 78 177 339 837 941 2502", "structure_Å": "Ti1 0.00 0.00 1.79; F2 3.15 0.64 2.45; H3 3.68 0.74 1.61; Ti(s) -0.52 2.14 -0.09; Ti(s) 2.06 0.41 -0.10; Ti(s) -2.24 -0.46 -0.09; Ti(s) 0.34 -2.18 -0.09; N(s) -0.09 -0.02 -0.05"}}, "notes": ["HF* has no energy, as it relaxed to F* + H*.", "The top's structure and vibrations were found without spin. Its single point has spin, which lowers it by 0.11 eV in rev-vdW-DF2."], "doubts": ["Some of these results are doubtful; see the notes after them."], "notes_on_the_results": {"doubts": ["The top has a force of 0.56 eV/Å in the run that gave its energy.", "No minimum was found for HF on this face, so the barrier leaves out the products. With HF as a gas they lie 2.44 eV above the reactants in rev-vdW-DF2, and 0.40 eV above this top, so freeing it takes at least that much more."]}, "run_times": ["a search for a fragment's poses with the learned potential PET-MAD (98 atoms): 96 s on 16 vCPUs (AMD EPYC).", "a search for a step's saddles with the learned potential PET-MAD (99 atoms): 890 s on 16 vCPUs (Intel Xeon).", "rev-vdW-DF2 search for a saddle and its ends in our DFT code, with the learned potential PET-MAD choosing the steps, 3 runs (99 atoms): 949 to 3,870 s each on 16 vCPUs (AMD EPYC, Intel Xeon).", "rev-vdW-DF2 relaxation of a slab in our DFT code (96 atoms): 72 s on 16 vCPUs (Intel Xeon).", "rev-vdW-DF2 single point on a slab in our DFT code, with a search for lower electronic states, 3 runs (96 to 99 atoms): 50 to 504 s each on 16 vCPUs (AMD EPYC, Intel Xeon).", "r²SCAN+rVV10 single point on a slab in our DFT code, with a search for lower electronic states, 2 runs (96 to 99 atoms): 131 to 577 s each on 16 vCPUs (AMD EPYC).", "optB88-vdW single point on a slab in our DFT code, with a search for lower electronic states, 2 runs (96 to 99 atoms): 105 to 255 s each on 16 vCPUs (AMD EPYC, Intel Xeon).", "RPBE single point on a slab in our DFT code, with a search for lower electronic states, 2 runs (96 to 99 atoms): 47 to 936 s each on 16 vCPUs (Intel Xeon).", "searches for saddles and their ends with a learned potential, and not DFT (99 atoms): 19 s on one shared H100.", "rev-vdW-DF2 force constants of an adsorbate by finite differences in our DFT code (99 atoms): 719 s on 16 vCPUs (Intel Xeon)."]}